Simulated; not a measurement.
{"formula": "BaFe8As4", "space_group": "I4/m", "property": "magnetic moments under pressure", "method": {"name": "r²SCAN, from cells of slightly less and more volume with the shape and atoms relaxed, at 0 K", "program": "dft", "known_error": "In our tests of r²SCAN on three strongly magnetic metals, the net moment's fall with pressure was within 12% of the measured one in two of them, but three times too small in YFe₂, and in 29 crystals whose d ln m/d ln V was 1 or more, another meta-GGA found no magnetic order in half, and typically differed by a factor of two in the rest."}, "notes": ["The remaining notes are on the crystal's structure and ground state.", "r²SCAN puts the magnetic metals Cr, Fe and Co too low in energy beside many of their compounds, so one that has been made can seem unstable, most of all where that element is among its competing phases.", "r²SCAN can give a metal moments that are too large, or that the real one lacks, and can choose the wrong order."], "caution": "The crystal's structure or ground state is in some doubt; see the notes after the results.", "values": {"log_moment_slope_with_log_volume": 0.57, "hydrostatic_bulk_modulus_GPa": 88.0}, "structure": {"cell": {"a": 10.522, "c": 3.838}, "sites": [["Ba", "2a", 0, 0, 0], ["Fe", "8h", 0.0217, 0.3766, 0], ["Fe", "8h", 0.2081, 0.6614, 0], ["As", "8h", 0.2502, 0.4232, 0]], "relaxed_in": "r²SCAN", "starting_structure": "a calculated one from the Open Quantum Materials Database"}, "ground_state": {"method": "r²SCAN", "program": "dft", "energy_above_hull_meV_per_atom": 35, "magnetic_order": "antiferromagnetic"}, "notes_on_the_results": {"notes": ["With 2% less and more volume (steps of 0.02 in ln V), and the shape and atoms relaxed, in the same magnetic order, the pressure changes by +1.84 and −1.68 GPa, which is a bulk modulus of 88.0 GPa. Each 1% of volume changes a by 0.35% and c by 0.30%.", "The integral of the spin density's size, which is 1.87 μB per atom, changes by −1.15% when squeezed and by +1.11% when stretched, so d ln m/d ln V is 0.57.", "The remaining notes are on the crystal's structure and ground state.", "In its magnetic order, a distortion strains the crystal by up to 1.4% and shifts atoms by up to 0.06 Å, which is averaged out in the structure that is given."]}, "run_times": {"this_property": ["r²SCAN relaxation in a fixed cell, 9 runs (26 atoms, 240 k-points, spin-polarised): from 95 s (2 steps) to 3.3 min (6 steps) on 16 vCPUs (Intel Xeon), summing to 21 min."]}}